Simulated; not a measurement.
{"defect": "interstitial O", "place": "3.2 Å into the amorphous HfO₂ from interface 3, the second interface of SiO₂ with HfO₂", "stack": "HfO₂/SiO₂ on Si(001) (model 2)", "series": ["an interstitial at one place by the interface (at atom O236) in a stack of HfO₂/SiO₂ on Si(001) (model 2), by its element"], "model": "The clean cell has 289 atoms and is 10.9 × 10.9 Å in the plane. It repeats 16 Å of Si, 6 Å of amorphous SiO₂, 11 Å of amorphous HfO₂ and 6 Å of amorphous SiO₂, with no vacuum. The cell is a periodic stack of 16 Å of Si(001), at its own r²SCAN lattice in the plane, and 11 Å of amorphous HfO₂, of about 9.3 g/cm³, with 6 Å of amorphous SiO₂ between them on each side. The channel's two faces have 24 Si–O and 4 Si–H bonds, and 2 Si–Si between their own atoms. The film has just enough oxygen to close every shell. The learned potentials NEP89 and PET-MAD melted the film and cooled it over about 160 ps, with restraints that kept the faces' chosen bonds, the layers and a small dipole, and kept it from crystallising. It was chosen from several such quenches for a clean gap and a weak field in the channel, in r²SCAN. r²SCAN made and undid 48 defects in it, to let it settle, and relaxed its atoms and its period. A real interface has many local structures, and this is only one model. The disorder of so small a cell leaves a built-in field of about 0.6 V/nm in the film, in HSE06, which shifts its levels with depth.", "method": "Plane-wave PAW DFT in our DFT code, with waves that fade out about a cutoff of 510 eV and end at 561, the one k-point (¼, ¼, ¼) and 0.01 eV of Gaussian smearing. The meta-GGA r²SCAN and the screened hybrid HSE06 each relaxed all the atoms, at a fixed lattice. The learned potential PET-MAD, which knows no charge, relaxed 118 starts near this site and proposed 32 forms. Rough neutral single points, and then the relaxed states' orbitals, suggested which charges could be stable with the Fermi level between about -1.6 and 2.7 eV on HSE06's scale below. No charge past ±4 was tried, nor past ±2 in a cell that differs from the clean one only by an O atom or an added H. r²SCAN relaxed the likeliest forms, and some that were built by rule, with the charge 0, −1 or −2. In each charge that it held, it also relaxed any new form among the lowest two that another learned potential found from those forms and 32 or more distortions. That search had two rounds, whose starts and forms are counted together, repeats included. The second had more and other distortions, and handed up to twice as many forms to r²SCAN. HSE06 relaxed the lowest of them and further starts, with the charge −1 or −2. Each charge's lowest state was then solved again, in every functional, with a free spin and a search for lower electronic states. A charge counts only if it stays at the defect. Its periodic images are removed by this study's own solution of Komsa and Pasquarello's model, with a Gaussian charge and a fitted dipole between layers of calculated permittivity, lined up at the far atoms. As a check, HSE06 relaxed each state again in a cell of twice the area, without that search. A layer's band edges are calculated apart, in the same functional on a k-mesh, and lined up by the potential at its inner atoms. They are the bulk material's, and lack a thin layer's confinement, though a monolayer's are those of the lone sheet. A crystal's have r²SCAN's shift from spin–orbit coupling, which nothing else has, and a glass's lie in the tails of its bands. No energy has vibrations or temperature.", "known_errors": "Against 10 measured levels of dangling bonds at Si and SiC under SiO₂, HSE06 was 0.58 eV off on average (28% of the gap). That failed our check, as it did no better between like cases than predicting no change. On Si its +1/0 levels were on average 0.31 eV too low (28%), and its 0/−1 levels 0.13 eV too high (12%). On SiC those of a C adatom over a second-layer C, which may not be the measured centre, were 2.01 eV too high (62%). Against 46 measured levels of main-group defects in bulk crystals, placed in the middle of such stacks' channels, HSE06 gave a value for 43, and was 0.13 eV off on average (7% of the gap). That missed our marks, but beat predicting no change between like cases. Against 24 measured levels of transition metals placed likewise, HSE06 was 0.18 eV off on average (13% of the gap). That passed our check. Against 9 measured levels in insulators, which are less surely assigned, HSE06 gave a value for 7, and was 0.54 eV off on average (8% of the insulator's calculated gap), mostly too low. That missed our marks, but beat predicting no change between like cases. Against 36 measured valence offsets at insulators, HSE06 was 0.73 eV off on average (36% of their size), mostly too low. That missed our marks, but beat predicting no change between like cases. HSE06's isotropic hyperfine couplings were a median of 22% from 9 measured ones. That missed our marks, but beat predicting no change between like cases. This stack's HSE06 barrier for holes from Si into amorphous SiO₂, as a mean over its interfaces, is 0.63 eV (14%) under the median of 4 laboratories' measurements. This stack's HSE06 barrier for holes from amorphous HfO₂ into amorphous SiO₂, as a mean over its interfaces, is 0.32 eV (32%) under the median of 2 laboratories' measurements. This stack's HSE06 barrier for electrons from the valence edge of Si into amorphous SiO₂, as a mean over its interfaces, is 0.60 eV (14%) under the median of 2 laboratories' measurements. A 4×4 k-mesh moved r²SCAN's formation energies of seven defects by up to 0.03 eV (about 1%) in a stack on Si that is 12 Å wide, and a Si vacancy's by 0.18 eV (about 5%) in one of 11 Å. The search for forms had one round unless the method says two, and it can miss a lower one, above all in a glass. After one round, a harder search put some charge over 0.1 eV lower in r²SCAN in 18 of 70 random defects, by 0.55 eV on average (19% of those formation energies) and up to 1.3. After two, a third round did so in 8 of 50 others, by 0.47 eV on average (23% of those formation energies) and up to 1.0. A state with fewer than two unpaired electrons had our DFT code's light search for lower electronic states, and its standard one lowered none of 180 such states. In 139 defects, VASP's r²SCAN levels on the same structures differed by 0.02 eV on average (0.8% of the first layer's HSE06 gap).", "notes": ["In HSE06's charge −2 the stack has rebonded well beyond the defect, and an atom over 5 Å away has moved by over 1 Å. Its energy and levels include that rearrangement.", "In HSE06's charge −2 the added atom has displaced one of the stack's own, which leaves O205 as the interstitial. ", "None of the other charges that were tried gave HSE06 a deep level in that range. This cell can't show a shallow level.", "The defect may have further levels in its own layer's wider gap, since a charge whose orbital lies in the bands of Si can't be kept on it here."], "conventions": "Edges, levels and orbitals count from each functional's own valence edge of Si, where that layer comes nearest to the defect. A formation energy has the Fermi level there, and exchanges atoms with O₂ molecules. Atoms keep their numbers in the clean stack. The near atoms' places count from the defect's centre, with z across the layers. Each is at its periodic image nearest that, so a bond may cross the cell's edge. An IAO charge is an atom's charge in our DFT code's intrinsic atomic orbitals.", "band_edges_eV": {"HSE06": {"Si": {"valence": 0.0, "conduction": 1.13}, "amorphous HfO₂": {"valence": -2.75, "conduction": 2.81}, "amorphous SiO₂": {"valence": -3.59, "conduction": 3.88}}, "HISS": {"Si": {"valence": 0.0, "conduction": 1.41}, "amorphous HfO₂": {"valence": -3.12, "conduction": 3.23}, "amorphous SiO₂": {"valence": -4.09, "conduction": 4.45}}, "TASK": {"Si": {"valence": 0.0, "conduction": 1.0}, "amorphous HfO₂": {"valence": -2.51, "conduction": 2.81}, "amorphous SiO₂": {"valence": -3.36, "conduction": 5.14}}, "r²SCAN": {"Si": {"valence": 0.0, "conduction": 0.76}, "amorphous HfO₂": {"valence": -2.27, "conduction": 2.17}, "amorphous SiO₂": {"valence": -3.01, "conduction": 3.35}}, "G₀W₀ from HSE06, in the bulk crystal, on HSE06's scale, with no like correction to the defect's levels": {"known_error": "G₀W₀'s edges aren't shown to be better than the hybrids'. It has no vertex terms or vibrations, its gap of Si is 1.41 eV, or 26% over the 1.12 measured at room temperature, and a start from r²SCAN made seven crystals' gaps 6 to 15% narrower.", "Si": {"valence": -0.55, "conduction": 0.86}}}, "lowest held charges as the Fermi level rises through the gap of Si": {"HSE06": ["−2"], "HISS": ["−2"], "TASK": ["−2"], "r²SCAN": ["−2"]}, "charge_states": [{"charge": "−2", "formation_energy_eV": {"HSE06": -2.17, "HISS": -1.99, "r²SCAN": -2.99}, "in_HSE06": {"net_spin_moment_mu_B": 0, "atoms": [{"atom": "O290", "bonds_angstrom": {"Si130": 1.596, "Hf198": 2.026}, "bond_angles_degrees": [149.3], "iao_charge": -0.9}, {"atom": "Si130", "bonds_angstrom": {"O290": 1.596, "O282": 1.598, "O189": 1.63, "O167": 1.677}, "bond_angles_degrees": [104.1, 106.6, 108.0, 108.7, 109.8, 119.1], "iao_charge": 1.78, "iao_charge_in_the_clean_stack": 1.79}, {"atom": "O236", "bonds_angstrom": {"Hf258": 2.079, "Hf228": 2.086, "Hf198": 2.113}, "bond_angles_degrees": [97.5, 109.0, 150.8], "iao_charge": -0.79, "iao_charge_in_the_clean_stack": -0.88}, {"atom": "Hf132", "bonds_angstrom": {"O226": 1.992, "O205": 2.096, "O126": 2.108, "O200": 2.146, "O193": 2.16, "O121": 2.19, "O224": 2.326}, "iao_charge": 1.53, "iao_charge_in_the_clean_stack": 1.56}, {"atom": "O177", "bonds_angstrom": {"Hf252": 1.944, "Hf213": 1.953}, "bond_angles_degrees": [164.7], "iao_charge": -0.75, "iao_charge_in_the_clean_stack": -0.8}, {"atom": "O149", "bonds_angstrom": {"Hf197": 2.042, "Hf172": 2.218, "Hf150": 2.359}, "bond_angles_degrees": [92.0, 96.3, 168.0], "iao_charge": -0.83, "iao_charge_in_the_clean_stack": -0.81}, {"atom": "Hf267", "bonds_angstrom": {"O212": 2.029, "O285": 2.04, "O129": 2.071, "O274": 2.097, "O156": 2.1, "O208": 2.542, "O207": 2.661}, "iao_charge": 1.53, "iao_charge_in_the_clean_stack": 1.57}, {"atom": "Hf150", "bonds_angstrom": {"O224": 2.021, "O234": 2.048, "O274": 2.082, "O207": 2.133, "O265": 2.287, "O149": 2.359}, "iao_charge": 1.6, "iao_charge_in_the_clean_stack": 1.61}], "new_bonds_angstrom": {"Si130–O290": 1.6, "Hf132–O205": 2.1, "Hf134–O223": 2.13, "O149–Hf150": 2.36, "O171–Hf250": 2.48, "Hf198–O290": 2.03, "O208–Hf267": 2.54, "Hf228–O236": 2.09, "O236–Hf258": 2.08}, "broken_bonds_angstrom": {"Si130–O236": 5.54, "Hf132–O177": 3.47, "O149–Hf267": 2.96, "Hf150–O154": 3.01, "Hf158–O207": 2.83, "O179–Hf250": 3.04, "Hf198–O205": 4.35, "O223–Hf258": 2.84}, "largest_move_of_a_host_atom_angstrom": {"within 5 Å": 4.05, "beyond": 2.32}, "included_correction_for_periodic_images_eV": -0.79, "near_atoms_angstrom": {"O290": [0.0, 0.0, 0.0], "Si130": [-0.48, -1.49, 0.3], "Hf198": [1.45, 1.27, -0.63], "O167": [-1.48, -1.33, 1.64], "O282": [-1.36, -2.04, -0.92], "O248": [2.27, -0.47, -1.44], "O189": [0.63, -2.62, 0.67], "O256": [1.87, 1.67, 1.28], "O139": [-1.77, 1.42, -2.14], "O163": [0.15, 3.04, -0.79], "O191": [1.04, 1.54, -2.72], "Si286": [-2.95, -0.72, 1.53], "O272": [-3.05, 0.98, 1.53], "Hf183": [-3.3, 1.06, -0.86], "O262": [-3.52, -0.89, 0.04], "Hf279": [1.93, -0.35, -3.4], "O212": [-0.03, -0.73, -3.94], "O236": [3.03, 2.44, -1.41], "Hf213": [-3.16, -2.29, -1.74], "Hf172": [-1.99, 0.08, -3.79], "O121": [-3.53, -0.32, -2.46], "Hf252": [3.87, -2.19, -1.69], "O285": [1.87, -2.4, -3.73], "O207": [-2.31, -2.09, -3.69], "Hf228": [2.63, 2.87, -3.41], "O129": [-0.15, -4.05, -3.25], "O226": [4.02, -0.76, -3.2], "Hf267": [0.09, -2.6, -4.71], "O193": [-5.21, 1.1, -1.43], "O200": [-3.58, 1.35, -4.38], "O177": [-5.1, -2.5, -1.66], "Hf258": [5.02, 3.04, -1.39], "O149": [-1.84, -0.69, -5.87], "O205": [4.66, 2.33, -3.37], "Hf132": [-5.31, 0.45, -3.49], "Hf197": [-0.86, 0.99, -6.5], "O274": [-1.49, -3.69, -5.56], "O224": [-4.63, -1.22, -4.96], "Hf150": [-3.24, -2.56, -5.55], "O156": [1.15, -2.42, -6.51], "O208": [1.54, -4.65, -5.1], "O234": [-3.87, -4.19, -4.47], "O126": [5.02, 0.93, -5.46], "O265": [-4.48, -2.17, -7.43]}}, "change of HSE06's formation energy in a cell of twice the area, eV": -0.06, "higher_forms_without_the_electronic_search": {"r²SCAN": [{"eV_higher": 1.59, "net_spin_moment_mu_B": 0, "new_bonds_angstrom": {"Si130–O290": 1.58, "Hf134–O166": 2.5, "O171–Hf250": 2.52, "Hf183–O236": 1.94, "Hf198–O290": 2.0}, "broken_bonds_angstrom": {"Si130–O236": 2.92, "Hf172–O207": 2.89, "Hf198–O205": 2.97}}, {"eV_higher": 1.64, "net_spin_moment_mu_B": 0, "new_bonds_angstrom": {"Hf134–O166": 2.5, "O171–Hf250": 2.51, "Hf183–O290": 1.94, "Hf198–O290": 2.0}, "broken_bonds_angstrom": {"Hf172–O207": 2.89, "Hf198–O205": 2.97}}, {"eV_higher": 1.73, "net_spin_moment_mu_B": 0, "new_bonds_angstrom": {"O149–Hf150": 2.12, "O171–Hf250": 2.49, "Hf183–O290": 1.98, "Hf197–O212": 2.39, "Si286–O290": 1.61}, "broken_bonds_angstrom": {"O149–Hf172": 3.07, "Hf150–O154": 2.96, "Hf158–O207": 2.97, "O179–Hf250": 3.02, "Hf183–O262": 3.53, "O272–Si286": 3.27}}, {"eV_higher": 1.84, "net_spin_moment_mu_B": 0, "new_bonds_angstrom": {"Si130–O290": 1.66, "Hf134–O166": 2.48, "O149–Hf150": 2.29, "O167–Hf194": 2.82, "O167–Hf213": 2.11, "O171–Hf250": 2.54, "Hf183–O236": 1.99, "O208–Hf267": 2.48, "Si286–O290": 1.62}, "broken_bonds_angstrom": {"Si130–O236": 3.31, "O149–Hf267": 2.88, "Hf150–O154": 2.91, "O167–Si286": 2.95, "O179–Hf250": 2.88, "Hf198–O205": 2.91, "O248–Hf252": 3.0}}]}}], "to_add_to_HSE06's_formation_energies_eV": {"with O from amorphous SiO₂ that is in equilibrium with the element Si": 4.29}, "charges_tried_and_not_held": {"HSE06": {"−1": "a hole lay in the stack's own filled states, wholly or in part"}}, "agreement_of_the_functionals": {"formation_energies_of_one_sign": "1 of 1"}, "run_times": ["r²SCAN relaxation in our DFT code (289 atoms): 183 s on 16 vCPUs (AMD EPYC).", "search of the defect's forms with the learned potential PET-MAD, 2 runs (290 atoms): 570 to 856 s each on 16 vCPUs (AMD EPYC, Intel Xeon).", "r²SCAN single point with a search for lower states in our DFT code (289 atoms): 187 s on 32 vCPUs (AMD EPYC).", "r²SCAN rough single points on the proposed forms in our DFT code, 8 runs (290 atoms): 289 to 399 s each on 16 vCPUs (AMD EPYC 9755, Intel Xeon 6975P-C).", "r²SCAN relaxation in our DFT code, 22 runs (289 to 290 atoms): 15 to 44 s each on one H100.", "relaxations with a learned potential, and not DFT, 6 runs (290 atoms): 9 to 22 s each on one shared H100.", "r²SCAN single point with a search for lower states in our DFT code, 4 runs (290 atoms): 20 to 31 s each on one H100.", "HSE06 relaxation in our DFT code (289 atoms): 627 s on 32 vCPUs (AMD EPYC).", "HSE06 single point with a search for lower states in our DFT code (289 atoms): 73 s on one H200.", "HSE06 relaxation in our DFT code, 3 runs (290 to 579 atoms): 27 to 104 s each on one H100.", "HSE06 single point with a search for lower states in our DFT code (290 atoms): 74 s on one H100.", "HISS single point with a search for lower states in our DFT code (290 atoms): 97 s on one H100.", "HISS single point with a search for lower states in our DFT code (289 atoms): 122 s on one H200.", "TASK single point with a search for lower states in our DFT code (290 atoms): 21 s on one H100.", "TASK single point with a search for lower states in our DFT code (289 atoms): 224 s on 32 vCPUs (AMD EPYC).", "HSE06 relaxation in our DFT code (578 atoms): 91 s on one H200."]}